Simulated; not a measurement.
{"formula": "WMo2O6", "space_group": "P4_2/mnm", "property": "band gap", "method": {"name": "HSE06, without phonons or spin–orbit coupling", "program": "dft", "known_error": "In our one test on a magnet of a 4d or 5d metal HSE06's gap was about 2 eV wider than the measured one, and in 44 magnetic insulators of 3d metals it missed by 0.7 eV on average."}, "notes": ["HSE06's band edges were sought on its k-mesh, at points where the ground state's bands lie at or near their edges, and where its own levels pointed to a narrower gap. So a place that symmetry doesn't fix is usually taken from those bands, and is only rough.", "Spin–orbit coupling, which is left out, may change this gap.", "An atomic sphere holds only a third to three quarters of a 4d or 5d ion's spin.", "Coordinates of k are in the reciprocal axes of the conventional cell.", "The remaining notes are on the crystal's structure and ground state.", "The gap in r²SCAN+U may be too narrow, but a U on Mo or W can also open a gap in a crystal that is really a metal.", "r²SCAN+U can choose the wrong magnetic order, or give one to a crystal that really has none."], "caution": "Some of these results are doubtful; see the notes after them.", "structure": {"cell": {"a": 4.776, "c": 9.368}, "sites": [["W", "2a", 0, 0, 0], ["Mo", "4e", 0, 0, 0.3359], ["O", "4f", 0.2873, 0.2873, 0], ["O", "8j", 0.3106, 0.3106, 0.3477]], "relaxed_in": "r²SCAN+U (U = 3 eV on W and 2.7 eV on Mo)", "starting_structure": "a calculated one from the Alexandria database"}, "values": {"band_gap_eV": 1.28, "gap_type": "indirect", "valence_top_at": "near k = (0.27, 0.27, 0)", "conduction_bottom_at": "Γ", "least_direct_gap_eV": 1.55, "least_direct_gap_at": "near k = (0.25, 0.25, 0)", "band_gap_with_spin_orbit_eV": null, "sizes_of_the_largest_moments_within_atomic_spheres_μB": {"Mo": 1.61}}, "ground_state": {"method": "r²SCAN+U", "program": "dft", "energy_above_hull_meV_per_atom": 0, "band_gap_eV": 1.51, "band_gap_with_spin_orbit_eV": 1.48, "magnetic_order": "antiferromagnetic"}, "notes_on_the_results": {"notes": ["HSE06 can hold up moments and open a false gap in a compound of a 4d or 5d metal that is really a metal, as many ruthenates and molybdates are.", "HSE06 with spin–orbit coupling isn't set up here for magnets. The change that the coupling makes in r²SCAN+U would leave a gap of 1.24 eV, but what it does to this partly filled shell there needn't hold in HSE06.", "The remaining notes are on the crystal's structure and ground state.", "A U works against bonds between atoms of Mo or W, and favours moments in their place: in our tests with r²SCAN, it removed the pairs of MoO₂'s measured structure, and took the real La₂Mo₂O₇ from 9 to 67 meV per atom above the hull. Here such atoms have moments and lie near enough to bond, so those moments, the structure and any gap may be false, and the crystal may seem more stable than it is."]}, "run_times": {"this_property": ["HSE06 single point with band energies (18 atoms, 75 k-points, bands at 6 k-points, spin-polarised): 75 s on 16 vCPUs (AMD EPYC).", "PBEsol+U single point (18 atoms, 18 k-points, spin-polarised): 9 s on 4 vCPUs (AMD EPYC).", "HSE06 single point (18 atoms, 75 k-points, spin-polarised): 80 s on 16 vCPUs (AMD EPYC).", "Together these used 42 vCPU-minutes."]}}